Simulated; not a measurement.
{"formula": "C8H3B2Br4MnO3", "space_group": "P-1", "property": "electric field gradients and quadrupole couplings", "method": {"name": "r²SCAN+rVV10", "program": "dft", "known_error": "In our tests on 74 crystals, 83 quadrupole couplings of various elements lay typically 10% from the measured ones, and within 25% four times in five, though small ones can be far off."}, "notes": ["The gradients are for atoms at rest. Vzz is the tensor's principal value of largest size. A coupling is the size of eQVzz/h, for the isotope's tabulated quadrupole moment Q (Stone, IAEA, INDC(NDS)-0833, 2021). A site's number counts its element's sites in the structure's order.", "Our tests had no ²H. Where water or a CH₃, NH₃ or NH₄ group turns, a measured coupling is an average, and can be far smaller.", "The remaining notes are on the crystal's structure and ground state.", "In a crystal of molecules, the gap in r²SCAN+rVV10 was typically 35 to 45% narrower than by G₀W₀ in our tests."], "caution": "Some of these results are doubtful; see the notes after them.", "values": {"sites": {"Mn": {"Vzz_1e21_V_per_m2": 5.79, "asymmetry": 0.52, "isotope": "55Mn", "quadrupole_coupling_size_MHz": 46.2, "highest_NQR_line_MHz": 13.2}, "H1": {"Vzz_1e21_V_per_m2": 2.89, "asymmetry": 0.03, "isotope": "2H", "quadrupole_coupling_size_MHz": 0.2, "highest_NQR_line_MHz": 0.151}, "H2": {"Vzz_1e21_V_per_m2": 2.89, "asymmetry": 0.05, "isotope": "2H", "quadrupole_coupling_size_MHz": 0.199, "highest_NQR_line_MHz": 0.152}, "H3": {"Vzz_1e21_V_per_m2": 2.87, "asymmetry": 0.03, "isotope": "2H", "quadrupole_coupling_size_MHz": 0.199, "highest_NQR_line_MHz": 0.151}, "B1": {"Vzz_1e21_V_per_m2": 2.79, "asymmetry": 0.8, "isotope": "11B", "quadrupole_coupling_size_MHz": 2.74, "highest_NQR_line_MHz": 1.51}, "B2": {"Vzz_1e21_V_per_m2": 2.81, "asymmetry": 0.83, "isotope": "11B", "quadrupole_coupling_size_MHz": 2.76, "highest_NQR_line_MHz": 1.53}, "C1": {"Vzz_1e21_V_per_m2": -6.5, "asymmetry": 0.06}, "C2": {"Vzz_1e21_V_per_m2": -6.52, "asymmetry": 0.07}, "C3": {"Vzz_1e21_V_per_m2": -6.44, "asymmetry": 0.07}, "C4": {"Vzz_1e21_V_per_m2": 3.21, "asymmetry": 0.24}, "C5": {"Vzz_1e21_V_per_m2": 2.67, "asymmetry": 0.72}, "C6": {"Vzz_1e21_V_per_m2": 2.77, "asymmetry": 0.66}, "C7": {"Vzz_1e21_V_per_m2": 2.96, "asymmetry": 0.38}, "C8": {"Vzz_1e21_V_per_m2": 3.34, "asymmetry": 0.3}, "O1": {"Vzz_1e21_V_per_m2": 1.29, "asymmetry": 0.64, "isotope": "17O", "quadrupole_coupling_size_MHz": 0.8, "highest_NQR_line_MHz": 0.225}, "O2": {"Vzz_1e21_V_per_m2": 1.12, "asymmetry": 0.2, "isotope": "17O", "quadrupole_coupling_size_MHz": 0.696, "highest_NQR_line_MHz": 0.207}, "O3": {"Vzz_1e21_V_per_m2": 1.09, "asymmetry": 0.77, "isotope": "17O", "quadrupole_coupling_size_MHz": 0.675, "highest_NQR_line_MHz": 0.186}, "Br1": {"Vzz_1e21_V_per_m2": 44.1, "asymmetry": 0.43, "Vzz_axis": "towards a neighbouring B", "isotope": "79Br", "quadrupole_coupling_size_MHz": 329, "highest_NQR_line_MHz": 170}, "Br2": {"Vzz_1e21_V_per_m2": 44.0, "asymmetry": 0.47, "Vzz_axis": "towards a neighbouring B", "isotope": "79Br", "quadrupole_coupling_size_MHz": 328, "highest_NQR_line_MHz": 170}, "Br3": {"Vzz_1e21_V_per_m2": 43.7, "asymmetry": 0.52, "Vzz_axis": "towards a neighbouring B", "isotope": "79Br", "quadrupole_coupling_size_MHz": 326, "highest_NQR_line_MHz": 170}, "Br4": {"Vzz_1e21_V_per_m2": 43.6, "asymmetry": 0.53, "Vzz_axis": "towards a neighbouring B", "isotope": "79Br", "quadrupole_coupling_size_MHz": 325, "highest_NQR_line_MHz": 170}}}, "structure": {"cell": {"a": 6.645, "b": 10.456, "c": 11.169, "alpha": 100.11, "beta": 105.71, "gamma": 105.48}, "sites": [["Mn", "2i", 0.2121, 0.1453, 0.3102], ["H", "2i", 0.0965, 0.3863, 0.3744], ["H", "2i", 0.3295, 0.7496, 0.526], ["H", "2i", 0.4194, 0.7362, 0.7709], ["B", "2i", 0.1746, 0.3368, 0.122], ["B", "2i", 0.36, 0.3235, 0.6042], ["C", "2i", 0.0827, 0.9085, 0.7348], ["C", "2i", 0.2039, 0.0298, 0.169], ["C", "2i", 0.2274, 0.0248, 0.4043], ["C", "2i", 0.2364, 0.3544, 0.3689], ["C", "2i", 0.3027, 0.3348, 0.2573], ["C", "2i", 0.3817, 0.3245, 0.4717], ["C", "2i", 0.4594, 0.7165, 0.5785], ["C", "2i", 0.4931, 0.2903, 0.2931], ["O", "2i", 0.2056, 0.961, 0.0774], ["O", "2i", 0.2367, 0.9507, 0.4689], ["O", "2i", 0.2723, 0.9404, 0.764], ["Br", "2i", 0.1025, 0.6308, 0.9114], ["Br", "2i", 0.1305, 0.3753, 0.6506], ["Br", "2i", 0.2895, 0.3071, 0.984], ["Br", "2i", 0.435, 0.7253, 0.2709]], "relaxed_in": "r²SCAN+rVV10", "starting_structure": "a measured one from the Crystallography Open Database"}, "ground_state": {"method": "r²SCAN+rVV10", "program": "dft", "energy_above_hull_meV_per_atom": 456, "magnetic_order": "none"}, "notes_on_the_results": {"notes": ["By Löwdin's projections, Br1's p orbital along the axis of Vzz holds 1.40 electrons, and the two across it 1.87 each on average; Br2's p orbital along the axis of Vzz holds 1.41 electrons, and the two across it 1.87 each on average; Br3's p orbital along the axis of Vzz holds 1.41 electrons, and the two across it 1.87 each on average. These counts move charge from anions to cations, so they compare only between sites with like neighbours, and to about 0.03 electron. In our tests such counts followed large changes of a gradient, but not always those of about 10%.", "Where the asymmetry is near 1, Vzz's sign and axis say little.", "The remaining notes are on the crystal's structure and ground state.", "Its volume ends 5% smaller than in the measured structure from which it began. The calculation leaves out thermal and zero-point expansion."]}, "run_times": {"this_property": ["r²SCAN+rVV10 single point with electric field gradients (42 atoms, 72 k-points): 26 s on 16 vCPUs (AMD EPYC).", "r²SCAN+rVV10 single point (42 atoms, 72 k-points): 71 s on 16 vCPUs (Intel Xeon).", "Together these used 26 vCPU-minutes."]}}